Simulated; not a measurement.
{"formula": "In2SbAs", "space_group": "I-42d", "property": "surface energy and work function", "of": {"face": "(0 0 1)", "termination": "half a plane of In, with SbAs at 1.57 Å beneath it as cut"}, "method": {"name": "r²SCAN+rVV10 on a slab", "program": "dft", "known_error": "In our r²SCAN tests, work functions were 0.2 eV too low on average and up to 0.7 (37 faces of 16 crystals), and five elements' mean surface energies within 21% of measurement; compounds' are untested."}, "notes": ["The surface stress is rough: in our test on one face of a metal, it went from 0.8 to 1.9 N/m with the mesh and the thickness.", "The cut leaves half of one plane on each side, and a face that ends in a whole plane can have very different values.", "The cut breaks 5.0 In–As (2.65 Å) and 5.0 In–Sb (2.81 Å) bonds per nm², for the two new faces together.", "The slab is bare and stoichiometric. A learned potential (PET-OMat) chose its cut and starting positions, from which r²SCAN+rVV10 relaxed it. A reconstruction may have been missed, and no other thickness was tried.", "The values leave out spin–orbit coupling."], "caution": "Some of these results are doubtful; see the notes after them.", "structure": {"cell": {"a": 6.307, "c": 12.569}, "sites": [["In", "8d", 0.2728, 0.25, 0.125], ["Sb", "4a", 0, 0, 0], ["As", "4b", 0, 0, 0.5]], "relaxed_in": "r²SCAN+rVV10", "starting_structure": "a calculated one from the Alexandria database", "slab": {"atoms": 16, "thickness_A": 12.6, "surface_cell": {"a": 6.31, "b": 6.31, "gamma": 90.0}}}, "values": {"surface_energy_J_per_m2": 0.75, "work_function_eV": null, "tensile_surface_stress_averaged_over_directions_N_per_m": 0.5, "outer_atoms_move_out_from_slab_middle_A": {"In": -1.3}}, "ground_state": {"method": "r²SCAN+rVV10", "program": "dft", "energy_above_hull_meV_per_atom": 9, "magnetic_order": "none"}, "notes_on_the_results": {"notes": ["The crystal has next to no gap, but the slab has one of 1.09 eV, and its Fermi level is taken at the middle of that. So its levels are unreliable, and aren't given as values.", "Relaxing moves In atoms by up to 1.3 Å, so the values are of a face that has rearranged, and may no longer end as it was cut.", "The remaining notes are on the crystal's structure and ground state.", "In r²SCAN+rVV10, a gap as narrow as this crystal's is often half the real one, or less."]}, "run_times": {"this_property": ["The learned potential PET-OMat, first guess at the structure, which DFT may not use (8 atoms): 11 s on 4 vCPUs (AMD EPYC).", "The learned potential PET-OMat, screening and relaxations of candidate slabs, 3 runs (at most 112 atoms): from 43 s (1 face) to 3.6 min (13 faces) on 16 vCPUs, summing to 5.2 min.", "r²SCAN+rVV10 relaxation in a fixed cell, 3 runs (cell with vacuum): from 53 s (16 atoms, 36 k-points, 4 steps) to 3.3 min (48 atoms, 18 k-points, 7 steps) on 16 vCPUs (Intel Xeon), summing to 6.0 min.", "r²SCAN+rVV10 single point, 6 runs: from 32 s (8 atoms, 891 k-points) to 2.8 min (48 atoms, 36 k-points, cell with vacuum) on 16 vCPUs (Intel Xeon), summing to 9.6 min.", "r²SCAN+rVV10 single point with band energies, 3 runs (cell with vacuum): from 79 s (16 atoms, 81 k-points, bands at 16 k-points) to 3.4 min (48 atoms, 36 k-points, bands at 17 k-points) on 16 vCPUs, summing to 8.0 min.", "Together these used 7.7 vCPU-hours.", "These runs were for 3 cuts of its faces together."]}}